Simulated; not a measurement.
{"property": "binding of a point defect to a dislocation", "host": "Si", "host_structure": "diamond-cubic", "dislocation": "90° Shockley partial", "burgers_vector": "1/6⟨112⟩, 2.22 Å long", "line": "⟨110⟩", "glide_plane": "{111}", "form": "glide set, with the single-period reconstruction, which in r²SCAN lies 0.06 eV/Å above the lowest form found", "defect": "interstitial S", "series": ["Interstitials at the 90° Shockley partial (single period) in Si, by defect", "Interstitial S at the dislocations of Si, by dislocation", "Interstitial S at the 90° Shockley partial (single period) in diamond-cubic elements, by host"], "definition": "The defect's energy in the perfect crystal less that at its best place found at the core, each over the same cell without it, so that a positive value means attraction. The defect is defined by the atoms added and removed, and may take any shape. The main value has the Fermi level at the middle of each method's own gap, and on each side the charge that HSE06 makes stable there, among those found. The cores' own bands keep their filling.", "cell": "A periodic cell of 576 atoms, 15.4 Å long along the line, has two straight dislocations of opposite sign, joined by a ribbon of intrinsic stacking fault. Each lies 19 Å from the nearest other, and the cell was strained to cancel its mean stress, except along the line. One dislocation takes the defect.", "method": "Plane-wave PAW DFT in our DFT code, at 0 K, with no vibrations or spin–orbit coupling. Every run has a cutoff of 330 eV (the middle of its fade, and below the program's default for many elements) and Gaussian smearing of 0.01 eV. r²SCAN relaxed the structures, at its own lattice. The values in HSE06 and a dielectric-dependent r²SCAN hybrid (8.5% exact exchange, which is 1/ε∞ in r²SCAN) are single points on those. Each supercell's energy follows our DFT code's search for lower electronic states, magnetic ones included. The reference is a perfect supercell of 576 atoms with the same length along the line. Forces are under 0.02 eV/Å, at the k-point (¼, ¼, ¼). Charged cells have Kumagai and Oba's correction, with r²SCAN's static permittivity (a mean of 11.7), and the two cells are aligned by the potential at the atoms farthest from the cores. A charge counts only where our own test finds its carriers bound to the defect, and not spread through the cell or along a core. A carrier that only a hybrid's own relaxation would trap is missed.", "search": "At the core the learned potential PET-MAD made 96 relaxations, from unlike hollows and other places and from random leaps. At each charge of the main search another learned potential relaxed 76 starts. In 104 more in all, the interstitial had changed places with a near atom. DFT relaxed 20 structures: the lowest of those, and at other charges its own lowest. The perfect crystal was searched likewise, with 8 in DFT.", "known_errors": "This kind of calculation missed its small check against measurements. In Si, r²SCAN binds neutral O 44% and neutral B 90% more strongly than measured, and neutral Au 53% more weakly, though measurements average over sites. A weaker check of sites, mostly against images of nitride alloys, passed with 9 of 10: in eight cases in GaN, AlN and diamond (four from one experiment) r²SCAN puts the solute on the observed side of the core, as its size alone would, and in GaN it picks the dislocation that gathers more Al, but not the one that gathers more Mg. Binding energies in other hosts, and the charge levels, are unchecked. In 15 repeats, a cell with 1.8 times the atoms changed r²SCAN's binding by 0.025 eV (3%) on average, and by up to 0.08 eV (20%) for a charged dopant in GaAs. In 5, a longer line changed it by 0.016 eV (1%) on average. In 29 random cases, two searches from different seeds, one twice as wide and neither with exchanges of atoms, gave main values within 0.05 eV in 25. For a vacancy and an interstitial in SiC they differed by 0.6 and 0.7 eV (19 and 66%). In 6 cases the energy at some charge differed by over 0.1 eV, so the other charges and the levels are less sure. On 67 bindings in 14 semiconductors, r²SCAN in VASP differed by 0.024 eV (2%) on average, and at most by 0.18 eV (43%), for Cu in InP. That leaves out five in which VASP ended in another spin state, and those in which it gave no value. In 58 tests of r²SCAN, PBEsol and RPBE on small cells, these settings gave forces within 0.5% of those at 600 eV with the default cores.", "doubts": ["Some of these results are doubtful; see the notes after them."], "charge": {"at_the_core": 0, "in_the_perfect_crystal": 0}, "binding_energy_eV": {"r²SCAN": 1.93, "HSE06": 1.92, "dielectric-dependent r²SCAN hybrid": 1.98}, "agreement": "All find attraction. They span 0.06 eV, or 3% of their mean size.", "by_charge": {"+2": {"r²SCAN at the core": "leaves holes in a band", "r²SCAN in the perfect crystal": "3 Si at 2.10–2.27 Å, 0.0 μB, and metastable, as freeing carriers to a band gains 1.01 eV"}, "+1": {"r²SCAN at the core": "3 Si at 2.18–2.21 Å, 1.0 μB, but not stable while the clean core is neutral, so the core itself may hold these carriers", "r²SCAN in the perfect crystal": "leaves holes in a band"}, "0": {"r²SCAN at the core": "2 Si at 2.11–2.15 Å, 0.0 μB", "r²SCAN in the perfect crystal": "2 Si at 2.10 Å, 0.0 μB", "binding_eV": {"r²SCAN": 1.93, "HSE06": 1.92}}, "−1": {"r²SCAN at the core": "leaves electrons in a band", "r²SCAN in the perfect crystal": "not calculated"}, "−2": {"r²SCAN at the core": "leaves electrons in a band", "r²SCAN in the perfect crystal": "not calculated"}}, "charge_levels": {"about": "Transitions between the charges that count, in eV above the perfect crystal's valence edge, so with no shallow, hydrogen-like ones. HSE06 has only the charges that r²SCAN makes stable, or nearly so, in or near its gap, at the core or in the crystal. The core's are given only within the window in which the clean core stays neutral, as judged by the clean array's bands and by opening a bond to trap two carriers.", "r²SCAN": {"crystal's_gap": 0.77, "in_the_perfect_crystal": "none found", "window": [0.08, 0.59], "at_the_core": "none found", "binding_eV_with_the_Fermi_level_at_the_window's_ends": [1.93, 1.93]}, "HSE06": {"crystal's_gap": 1.15, "in_the_perfect_crystal": "none found", "window": [0.1, 0.98], "at_the_core": "none found", "binding_eV_with_the_Fermi_level_at_the_window's_ends": [1.92, 1.92]}}, "by_place": {"about": "r²SCAN's binding at each unlike place that it relaxed, with the charge 0 there and in the perfect crystal. ", "columns": ["x from the core's middle (Å)", "y", "the clean site's volume (% over the crystal's)", "nearest atoms", "binding (eV)"], "rows": [[-3.6, 0.2, 0.7, "2 Si at 2.11–2.15 Å", 1.93], [-0.8, 0.8, 1.2, "2 Si at 2.11–2.13 Å", 1.67], [-0.3, 2.2, 3.8, "2 Si at 2.12 Å", 1.57], [-0.3, 0.3, 1.2, "3 Si at 2.18–2.21 Å", 1.5], [1.0, 0.6, 2.0, "2 Si at 2.10–2.13 Å", 1.29], [0.5, 2.3, 3.8, "2 Si at 2.11–2.14 Å", 1.27]]}, "structures_in_r²SCAN": {"about": "Of the main states. Atoms are given in Å from the guest, with z along the line, and at the core y normal to {111}. The crystal's nearest neighbours are 2.36 Å apart. An interstitial's clean site is the six nearest atoms of the clean cell. A Löwdin charge depends on its basis, and suits only a comparison of the two places.", "clean_core": {"period_ang": 3.85, "in_7.70_ang_of_line": {"rings_of_3_4_5_or_7_atoms": {"5": 2, "7": 6}, "atoms_without_their_four_usual_neighbours": {}}, "shortest_and_longest_bonds_ang": {"Si–Si": [2.31, 2.45]}, "least_and_greatest_bond_angle_deg": [97, 134]}, "at_the_core": {"ang_from_the_core's_middle": 3.6, "side": "level with its middle", "clean_site's_Voronoi_volume_percent_over_the_crystal's": 0.7, "electron's_potential_energy_at_the_clean_site_over_the_far_atoms'_eV": -0.08, "nearest_atoms": "2 Si at 2.11–2.15 Å", "host_atoms_that_moved_over_0.3_bonds": 3, "Lowdin_charge_e": -0.24, "moment_added_to_the_cell_muB": 0.0, "atoms": ["S 0.00 0.00 0.00", "Si -0.52 -0.92 1.82", "Si -1.80 0.41 -1.10", "Si 2.83 0.23 1.00", "Si -0.70 -0.49 -2.95", "Si 2.78 -0.72 -1.19", "Si -1.48 2.71 -0.82", "Si 1.64 -0.84 2.73", "Si 1.64 0.21 -3.00", "Si 0.88 3.31 -0.74", "Si -1.10 -3.09 1.27", "Si 2.18 2.54 1.15", "Si -1.94 0.29 3.16", "Si -0.02 -3.65 -0.73", "Si 2.20 -2.97 -0.79", "Si -1.04 -2.82 -2.68", "Si -3.99 -0.54 -0.76", "Si 1.97 2.55 -2.71"]}, "in_the_perfect_crystal": {"nearest_atoms": "2 Si at 2.10 Å", "host_atoms_that_moved_over_0.3_bonds": 0, "Lowdin_charge_e": -0.22, "moment_added_to_the_cell_muB": 0.0, "relaxation_volume_from_the_cell's_pressure_ang3": 18.8, "atoms": ["S 0.00 0.00 0.00", "Si 0.86 1.85 0.49", "Si 0.85 -1.85 0.51", "Si -0.31 2.25 -1.52", "Si -1.47 -2.25 0.50", "Si -2.48 -1.20 -1.41", "Si -2.46 1.20 -1.44", "Si 2.01 -2.15 -1.49", "Si -0.29 2.14 2.50", "Si 0.83 -1.17 -3.30", "Si -2.44 1.17 2.37", "Si 0.84 1.21 -3.32", "Si -2.45 -1.21 2.39", "Si 3.16 2.05 0.48", "Si 1.99 -2.05 2.51", "Si -3.59 1.98 0.48", "Si -1.38 -1.98 -3.35"]}}, "notes_on_the_results": {"doubts": ["With the guest taken out again, the dislocation relaxed up to 0.32 eV below the clean cell in r²SCAN. In every method such a fall is taken off the binding of each state whose core has changed in that way, which for the main one is 0.32 eV in r²SCAN, 0.33 eV in HSE06 and 0.33 eV in the dielectric-dependent r²SCAN hybrid. A state that is only about halfway there is unsure by the whole fall, and a level includes any difference between its two charges' falls."]}, "run_times": ["r²SCAN relaxation of the host alone in the dipole's cell, with a search for lower electronic states, in our DFT code (576 atoms): 340 s on 32 vCPUs (AMD EPYC).", "a search of a defect's sites and shapes, with the learned potential PET-MAD, 2 runs (576 atoms): 429 to 564 s each on 16 vCPUs (AMD EPYC).", "r²SCAN relaxation of the defect in the dipole's cell, with a search for lower electronic states, in our DFT code, 20 runs (577 atoms): 26 to 138 s each on one H100.", "relaxations with a learned potential, and not DFT, 12 runs (577 atoms): 7 to 21 s each on one shared H100.", "r²SCAN relaxation of the host after the guest has left, in the dipole's cell, with a search for lower electronic states, in our DFT code, 3 runs (576 atoms): 26 to 31 s each on one H100.", "HSE06 single point of the defect in the dipole's cell, with a search for lower electronic states, in our DFT code, 2 runs (577 atoms): 47 to 48 s each on one H100.", "HSE06 single point of the host alone in the dipole's cell, with a search for lower electronic states, in our DFT code (576 atoms): 47 s on one H200.", "HSE06 single point of the host after the guest has left, in the dipole's cell, with a search for lower electronic states, in our DFT code (576 atoms): 45 s on one H100.", "r²SCAN relaxation of carriers that the clean core traps, in the dipole's cell, with a search for lower electronic states, in our DFT code, 2 runs (576 atoms): 328 to 1,663 s each on 32 vCPUs (AMD EPYC).", "dielectric-dependent r²SCAN hybrid single point of the defect in the dipole's cell, with a search for lower electronic states, in our DFT code (577 atoms): 63 s on one H100.", "dielectric-dependent r²SCAN hybrid single point of the host alone in the dipole's cell, with a search for lower electronic states, in our DFT code (576 atoms): 59 s on one H200.", "dielectric-dependent r²SCAN hybrid single point of the host after the guest has left, in the dipole's cell, with a search for lower electronic states, in our DFT code (576 atoms): 60 s on one H100.", "r²SCAN relaxation of the host alone in the perfect supercell, with a search for lower electronic states, in our DFT code (576 atoms): 321 s on 32 vCPUs (AMD EPYC).", "r²SCAN relaxation of the defect in the perfect supercell, with a search for lower electronic states, in our DFT code, 6 runs (577 atoms): 330 to 1,102 s each on 32 vCPUs (AMD EPYC).", "r²SCAN relaxation of the defect in the perfect supercell, with a search for lower electronic states, in our DFT code, 2 runs (577 atoms): 28 to 43 s each on one H100.", "HSE06 single point of the defect in the perfect supercell, with a search for lower electronic states, in our DFT code (577 atoms): 52 s on one H100.", "HSE06 single point of the host alone in the perfect supercell, with a search for lower electronic states, in our DFT code (576 atoms): 47 s on one H100.", "dielectric-dependent r²SCAN hybrid single point of the defect in the perfect supercell, with a search for lower electronic states, in our DFT code (577 atoms): 57 s on one H200.", "dielectric-dependent r²SCAN hybrid single point of the host alone in the perfect supercell, with a search for lower electronic states, in our DFT code (576 atoms): 56 s on one H200."]}